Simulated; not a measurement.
{"formula": "Tl2WO4", "space_group": "P-3m1", "property": "band gap", "method": {"name": "HSE06, without phonons or spin–orbit coupling, but for the values that name the coupling", "program": "dft"}, "notes": ["HSE06's band edges were sought on its k-mesh, at points where the ground state's bands lie at or near their edges, and where its own levels pointed to a narrower gap. So a place that symmetry doesn't fix is usually taken from those bands, and is only rough.", "The change that spin–orbit coupling makes to the gap is from HSE06 made self-consistent with it.", "Coordinates of k are in the reciprocal axes of the conventional cell.", "The remaining notes are on the crystal's structure and ground state.", "A real form can lie above another if it is made at high pressure or temperature. DFT can also misrank two forms, as r²SCAN puts rutile above anatase, and hcp Co above bcc."], "caution": "The crystal's structure or ground state is in some doubt; see the notes after the results.", "structure": {"cell": {"a": 6.226, "c": 8.34}, "sites": [["Tl", "1a", 0, 0, 0], ["Tl", "1b", 0, 0, 0.5], ["Tl", "2d", "1/3", "2/3", 0.1805], ["W", "2d", "1/3", "2/3", 0.6826], ["O", "2d", "1/3", "2/3", 0.4683], ["O", "6i", 0.1786, 0.8214, 0.7566]], "relaxed_in": "r²SCAN", "starting_structure": "a calculated one from the Materials Project"}, "values": {"band_gap_eV": 4.19, "gap_type": "indirect", "valence_top_at": "M", "conduction_bottom_at": "near k = (0.25, 0.25, 0.5)", "least_direct_gap_eV": 4.41, "least_direct_gap_at": "near k = (0.22, 0.31, 0.2)", "band_gap_with_spin_orbit_eV": 4.0, "least_direct_gap_with_spin_orbit_eV": 4.22}, "ground_state": {"method": "r²SCAN", "program": "dft", "energy_above_hull_meV_per_atom": 10, "band_gap_eV": 3.58, "band_gap_with_spin_orbit_eV": 3.37, "magnetic_order": "none"}, "notes_on_the_results": {"notes": ["The remaining notes are on the crystal's structure and ground state.", "The crystal lies 10 meV per atom above another structure of this formula, one built by analogy with a form of Tl₂MoO₄, in space group C2."], "on_the_method": {"known_error": "In our tests on 35 oxides of early transition metals to which it gave over 4 eV, HSE06's gap was always wider than the measured one, mostly an edge of absorption, by 1.0 eV on average."}}, "run_times": {"this_property": ["HSE06 single point with band energies, 2 runs (14 atoms, 18 k-points, bands at 4 k-points): 16 to 19 s each on 16 vCPUs (AMD EPYC).", "HSE06+SOC single point with band energies (14 atoms, 18 k-points, bands at 4 k-points): 1.9 min on 16 vCPUs (AMD EPYC).", "Together these used 40 vCPU-minutes."]}}